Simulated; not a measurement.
{"property": "hyperfine couplings of a paramagnetic defect, as ESR and ENDOR would see them", "host": "silicon", "formula": "Si", "defect": "B on a site of Si next to an interstitial Fe", "symbol": "B_Si–Fe_i", "charge": 1, "spin_S": "2", "method": "Every coupling is calculated by DFT, and not measured, in the plane-wave PAW program VASP 6.6.1 (a patched build), with the tensors as in Szász, Hornos, Marsman and Gali (Phys. Rev. B 88, 075202). Each is under its method's name: the screened hybrid HSE06; DD-PBE0, an unscreened hybrid with a share of 1/ε∞ = 0.089 of exact exchange (with ε∞ from HSE06 in our DFT code); the meta-GGA r²SCAN; or the GGA PBEsol. With less exact exchange a trapped carrier tends to spread further. The cell has 216 sites, on r²SCAN's lattice from our DFT code, with the Γ point alone, a cutoff of 400 eV and the PAW files B, Fe_pv and Si_GW. The starting structure and the spin came from an earlier search over sites, shapes and spins, in r²SCAN and HSE06 in our DFT code. HSE06 relaxed it at that spin, aiming at forces under 0.05 eV/Å. Each method was then made self-consistent at that one structure and spin, from HSE06's orbitals. To show the one k-point's error, which is probably smaller in the hybrids, PBEsol was also run on a 2×2×2 Monkhorst–Pack mesh. The contact term includes VASP's perturbative term for the core's polarisation at B and Fe, which VASP finds with a GGA's potential in every method. It leaves out the frozen core's polarisation at Si. No zero-field splitting is given, since this method can't give one for spins on heavier atoms or on separate anions. The calculation is scalar-relativistic, with no spin–orbit coupling, and so has no g shift and no orbital term. It has no vibrations either. Nuclear spins, moments and abundances are from EasySpin's table, after Stone (IAEA INDC(NDS)-0658 and 0650).", "lab_check": "For transition-metal guests' own nuclei, the method missed its check against 28 measured couplings: HSE06's median error in a coupling's size was 39%, with 8 within 30%. DD-PBE0's was 39%, r²SCAN's 51% and PBEsol's 48%. Even the 16 d³ and d⁵ ions of V to Fe, which have little orbital moment, were all too small in size in HSE06, by 30 to 57%. The 5 d⁷ and d⁸ ions of Co, Ni and Cu, whose orbital term is left out, were all too large, by 15 to 216%. For nuclei other than transition-metal guests' own, the method passed its check against 73 measured couplings of 45 centres: HSE06's median error in a coupling's size was 7%, with 65 within 30%. DD-PBE0's was 7%, r²SCAN's 10% and PBEsol's 19%. HSE06's median error in 16 measured quadrupole couplings' sizes was 8%, and 58 of 71 centres had the point group of their source's model. Signs weren't checked, and many of the measured values were read from abstracts or from others' tables. Another 8 measured centres have no finished calculation.", "known_error": "In tests in HSE06 on a few centres, the largest coupling of the atom with the most spin changed by up to 7% in a cell twice as large (5 centres, in SiC, AlN, Si₃N₄ and HfO₂), by up to 3% with a higher cutoff and finer grids (9 centres), and by under 1% when relaxed further (10). In the first two of those tests, weaker couplings changed by up to 11% and 6%. All of those were at the Γ point. For five more centres in smaller cells of InGaZnO₄, In₂O₃ and ZnO, three of them at a mean-value point, the higher cutoff and finer grids changed none by over 4%. In narrower gaps the spin reaches further, and the errors are larger: for Se⁺ in Si, in PBEsol, 512 sites on a mesh changed the nearest Si's coupling by about 20%, and a weaker one by over a factor of two. Each PAW file was tested on a few small radicals or free ions, against all-electron X2C in PySCF in the same functional, with the coupling's operator by our own code. Each isotope below has VASP's error in a for the worst test with s-like spin, and for the worst with pure p or d spin, whose a comes from polarisation alone, where there was such a test. Those errors are percentages of the all-electron HSE06 value, and a positive one lies on the side away from zero. With p or d spin, much of r²SCAN's and PBEsol's difference from HSE06 in a is this error in the core's treatment, so b and the atoms' spins compare the functionals more fairly. The field gradients weren't tested in that way. Quadrupole couplings of B, Zn, Ga, Ge and In may be somewhat off. Searching 61 defects again, with three times the random moves, found a lower state at 7 of their 183 stable charges (4%).", "definitions": "Couplings are for H = S·A·I, with the state's whole spin S, and include the sign of the isotope's magnetic moment. The isotropic part a is the contact term. The axial part b is half of the dipolar principal value of largest size, so an axial tensor has a + 2b along its axis and a − b across it. At g = 2, 28.0 MHz splits a line by 1 mT. Vzz is the electric field gradient's principal value of largest size, and η is |Vxx − Vyy|/|Vzz|. In the methods other than HSE06, b and Vzz are from the principal values whose axes lie nearest to HSE06's. An atom's spin is the net spin, in electrons, of all the space that is nearer to it than to any other atom, so a vacancy's is shared among its neighbours. The parts by angular momentum are those within its PAW sphere, which misses much of a diffuse orbital and can take in some of a neighbour's. Places are in Å from the defect's middle. They and the axes are in the Cartesian frame of the primitive cell below. A small v is a vacancy.", "notes": ["Spin lies in the d shell of Fe. Except in high-spin d⁵ and octahedral d³, the missing orbital term can change its couplings by up to a factor of three, or even their sign."], "structure_in_HSE06": {"in_words": "One Fe lies between the sites, with 1 B at 2.17 Å and 9 Si at 2.44 to 2.87 Å. One B lies on a 4-fold site of Si, with 4 Si at 2.10 to 2.17 Å and 1 Fe at 2.17 Å. Those two atoms are 2.17 Å apart.", "atoms_as_element_x_y_z_spin": ["Fe 0.67 -0.61 0.61 3.14", "B -0.67 0.61 -0.61 0.07", "Si -1.86 1.83 -1.83 0.03", "Si -1.98 -0.59 0.59 0.01", "Si 0.56 1.93 0.59 0.04", "Si 0.56 -0.59 -1.93 0.04", "Si 2.05 -2.13 -0.70 0.07", "Si 2.05 0.71 2.13 0.07", "Si -0.72 -2.07 2.07 0.06", "Si 3.41 -0.73 0.73 0.05", "Si 0.69 -3.47 0.72 0.01", "Si 0.69 -0.72 3.47 0.01"]}, "spin_on_all_atoms_by_element": {"HSE06": {"B": 0.07, "Fe": 3.14, "Si": 0.79}, "DD-PBE0": {"B": 0.08, "Fe": 2.65, "Si": 1.27}, "r²SCAN": {"B": 0.08, "Fe": 2.69, "Si": 1.23}, "PBEsol": {"B": 0.09, "Fe": 2.25, "Si": 1.66}, "PBEsol on the mesh": {"B": 0.09, "Fe": 2.38, "Si": 1.53}}, "isotopes": {"⁵⁷Fe": {"I": "1/2", "γ/2π_MHz/T": 1.379, "natural_abundance_percent": 2.119, "tests_on_radicals": {"with pure d spin": {"all_electron_a_in_HSE06_MHz": -40.0, "VASP's_error_percent": {"HSE06": -3, "r²SCAN": 23, "PBEsol": 2}}}}, "¹¹B": {"I": "3/2", "γ/2π_MHz/T": 13.663, "Q_barn": 0.04059, "natural_abundance_percent": 80.1, "tests_on_radicals": {"with s-like spin": {"all_electron_a_in_HSE06_MHz": 375, "VASP's_error_percent": {"HSE06": 1, "r²SCAN": 2, "PBEsol": 4}}, "with pure p spin": {"all_electron_a_in_HSE06_MHz": -22.0, "VASP's_error_percent": {"HSE06": 99, "r²SCAN": -81, "PBEsol": 5}}, "VASP's_error_in_b_in_HSE06_percent": 2}}, "²⁹Si": {"I": "1/2", "γ/2π_MHz/T": -8.465, "natural_abundance_percent": 4.6832, "tests_on_radicals": {"with s-like spin": {"all_electron_a_in_HSE06_MHz": -416, "VASP's_error_percent": {"HSE06": 1, "r²SCAN": -5, "PBEsol": 2}}, "with pure p spin": {"all_electron_a_in_HSE06_MHz": -145, "VASP's_error_percent": {"HSE06": 3, "r²SCAN": -15, "PBEsol": 8}}, "VASP's_error_in_b_in_HSE06_percent": -1}}}, "about_the_shells": "No symmetry was imposed on the runs. The approximate point group has those of the crystal's operations that keep the nearby atoms within 0.07 Å (0.2 Å in a flexible network, if its bonds match), and the main spins and their couplings within 15%, in HSE06 or on a mesh if one was run. Spins and tensors are averaged over it, since the supercell and its k-point often have less symmetry than the defect. Where they split like nuclei by more than that, the group found is too low. A shell is the nuclei of one element that lie about as far from the defect's middle and whose principal values match within about 5% of the largest, by symmetry or by chance. Its values are their mean, and its place, neighbours and axis are those of one of them. Only the defect's own atoms, those with the most spin and the most strongly coupled are given, and none that lies nearly as close to the defect's image in the next cell. The values are for one frozen structure, whose spin can be gathered on fewer atoms than ESR finds. A real centre that hops or tunnels between like distortions shows their average, and one on another of the host's sites may differ.", "approximate_point_group": "Cs", "shells": [{"nucleus": "⁵⁷Fe", "count": 1, "role": "the defect's own and the one with the most spin in HSE06", "place_Å": "0.67 -0.61 0.61", "neighbours": "1 B at 2.17 Å and 9 Si at 2.44 to 2.87 Å", "spin_on_each_atom": {"HSE06": 3.141, "DD-PBE0": 2.649, "r²SCAN": 2.688, "PBEsol": 2.245, "PBEsol on the mesh": 2.38}, "spin_in_its_sphere_in_HSE06": {"s": 0.017, "p": 0.019, "d": 3.081}, "isotropic_a_MHz": {"HSE06": -13.0, "DD-PBE0": -10.4, "r²SCAN": -7.99, "PBEsol": -8.7, "PBEsol on the mesh": -8.92}, "core's_part_of_a_in_HSE06_MHz": -25.9, "axial_b_MHz": {"HSE06": 3.22, "DD-PBE0": 1.76, "r²SCAN": 1.48, "PBEsol": 1.08, "PBEsol on the mesh": 1.28}, "principal_values_in_HSE06_MHz": [-19.3, -13.1, -6.56]}, {"nucleus": "¹¹B", "count": 1, "role": "the defect's own", "place_Å": "-0.67 0.61 -0.61", "from_the_nearest_atom_with_the_most_spin_Å": 2.17, "neighbours": "4 Si at 2.10 to 2.17 Å and 1 Fe at 2.17 Å", "spin_on_each_atom": {"HSE06": 0.071, "DD-PBE0": 0.08, "r²SCAN": 0.08, "PBEsol": 0.094, "PBEsol on the mesh": 0.091}, "spin_in_its_sphere_in_HSE06": {"s": -0.002, "p": 0.033}, "isotropic_a_MHz": {"HSE06": -4.57, "DD-PBE0": -4.13, "r²SCAN": -1.68, "PBEsol": -2.67, "PBEsol on the mesh": -2.94}, "core's_part_of_a_in_HSE06_MHz": -1.72, "axial_b_MHz": {"HSE06": 0.69, "DD-PBE0": 0.49, "r²SCAN": 0.44, "PBEsol": 0.47, "PBEsol on the mesh": 0.5}, "principal_values_in_HSE06_MHz": [-5.87, -4.66, -3.19], "quadrupole_coupling_eQVzz/h_MHz": {"HSE06": -0.64, "DD-PBE0": -0.6, "r²SCAN": -0.59, "PBEsol": -0.55, "PBEsol on the mesh": -0.56}, "η_in_HSE06": 0.57}, {"nucleus": "²⁹Si", "count": 1, "place_Å": "-1.86 1.83 -1.83", "from_the_nearest_atom_with_the_most_spin_Å": 4.27, "neighbours": "1 B at 2.10 Å and 3 Si at 2.39 Å", "spin_on_each_atom": {"HSE06": 0.025, "DD-PBE0": 0.027, "r²SCAN": 0.025, "PBEsol": 0.029, "PBEsol on the mesh": 0.032}, "spin_in_its_sphere_in_HSE06": {"s": 0.004, "p": 0.01, "d": 0.002}, "isotropic_a_MHz": {"PBEsol": -8.16, "PBEsol on the mesh": -11.2}, "axial_b_MHz": {"HSE06": -1.23, "DD-PBE0": -1.14, "r²SCAN": -1.12, "PBEsol": -1.13, "PBEsol on the mesh": -1.17}, "principal_values_in_HSE06_MHz": [-12.2, -8.63, -8.51], "axis_of_b_in_HSE06": "-0.56 0.59 -0.59"}, {"nucleus": "²⁹Si", "count": 1, "place_Å": "3.41 -0.73 0.73", "from_the_nearest_atom_with_the_most_spin_Å": 2.74, "neighbours": "4 Si at 2.36 to 2.42 Å and 1 Fe at 2.74 Å", "spin_on_each_atom": {"HSE06": 0.045, "DD-PBE0": 0.031, "r²SCAN": 0.025, "PBEsol": 0.029, "PBEsol on the mesh": 0.032}, "spin_in_its_sphere_in_HSE06": {"s": 0.004, "p": 0.02, "d": 0.001}, "isotropic_a_MHz": {"HSE06": -7.48, "DD-PBE0": -5.55, "r²SCAN": -6.25, "PBEsol": -4.83, "PBEsol on the mesh": -5.71}, "axial_b_MHz": {"HSE06": -1.35, "DD-PBE0": -1.04, "r²SCAN": -0.9, "PBEsol": -0.65, "PBEsol on the mesh": -0.67}, "principal_values_in_HSE06_MHz": [-10.2, -6.98, -5.28], "axis_of_b_in_HSE06": "0.00 0.71 0.71"}, {"nucleus": "²⁹Si", "count": 2, "place_Å": "0.56 -0.59 -1.93", "from_the_nearest_atom_with_the_most_spin_Å": 2.54, "neighbours": "1 B at 2.17 Å, 3 Si at 2.37 to 2.47 Å and 1 Fe at 2.54 Å", "spin_on_each_atom": {"HSE06": 0.044, "DD-PBE0": 0.043, "r²SCAN": 0.038, "PBEsol": 0.042, "PBEsol on the mesh": 0.048}, "spin_in_its_sphere_in_HSE06": {"s": 0.002, "p": 0.018, "d": 0.002}, "isotropic_a_MHz": {"HSE06": -4.9, "DD-PBE0": -3.24, "r²SCAN": -4.09, "PBEsol": -2.56, "PBEsol on the mesh": -3.8}, "axial_b_MHz": {"HSE06": -2.19, "DD-PBE0": -2.13, "r²SCAN": -2.07, "PBEsol": -1.77, "PBEsol on the mesh": -1.82}, "principal_values_in_HSE06_MHz": [-9.29, -2.78, -2.63], "axis_of_b_in_HSE06": "-0.69 0.71 0.13"}, {"nucleus": "²⁹Si", "count": 2, "place_Å": "0.69 -3.47 0.72", "from_the_nearest_atom_with_the_most_spin_Å": 2.87, "neighbours": "4 Si at 2.36 to 2.40 Å and 1 Fe at 2.87 Å", "spin_on_each_atom": {"HSE06": 0.006, "DD-PBE0": 0.006, "r²SCAN": -0.001, "PBEsol": 0.015, "PBEsol on the mesh": 0.019}, "spin_in_its_sphere_in_HSE06": {"s": 0.003, "p": 0.001, "d": 0.002}, "isotropic_a_MHz": {"HSE06": -6.03, "DD-PBE0": -5.97, "r²SCAN": -5.83, "PBEsol": -6.05, "PBEsol on the mesh": -6.7}, "axial_b_MHz": {"HSE06": -0.61, "DD-PBE0": -0.6, "r²SCAN": -0.55, "PBEsol": -0.68, "PBEsol on the mesh": -0.61}, "principal_values_in_HSE06_MHz": [-7.25, -5.5, -5.35], "axis_of_b_in_HSE06": "-0.02 1.00 -0.02"}, {"nucleus": "²⁹Si", "count": 1, "place_Å": "-0.72 -2.07 2.07", "from_the_nearest_atom_with_the_most_spin_Å": 2.49, "neighbours": "4 Si at 2.37 to 2.45 Å and 1 Fe at 2.49 Å", "spin_on_each_atom": {"HSE06": 0.061, "DD-PBE0": 0.073, "r²SCAN": 0.074, "PBEsol": 0.082, "PBEsol on the mesh": 0.084}, "spin_in_its_sphere_in_HSE06": {"s": 0.003, "p": 0.029, "d": -0.002}, "isotropic_a_MHz": {"HSE06": -5.11, "DD-PBE0": -3.97, "r²SCAN": -8.91, "PBEsol": -2.79, "PBEsol on the mesh": -3.25}, "axial_b_MHz": {"HSE06": -1.07, "DD-PBE0": -1.22, "r²SCAN": -1.29, "PBEsol": -1.38, "PBEsol on the mesh": -1.35}, "principal_values_in_HSE06_MHz": [-7.25, -4.69, -3.38], "axis_of_b_in_HSE06": "0.72 -0.49 0.49"}, {"nucleus": "²⁹Si", "count": 1, "place_Å": "-1.98 -0.59 0.59", "from_the_nearest_atom_with_the_most_spin_Å": 2.64, "neighbours": "1 B at 2.14 Å, 3 Si at 2.37 to 2.45 Å and 1 Fe at 2.64 Å", "spin_on_each_atom": {"HSE06": 0.015, "DD-PBE0": 0.019, "r²SCAN": 0.013, "PBEsol": 0.026, "PBEsol on the mesh": 0.032}, "spin_in_its_sphere_in_HSE06": {"s": 0.002, "p": 0.004, "d": 0.003}, "isotropic_a_MHz": {"HSE06": -5.02, "DD-PBE0": -4.22, "r²SCAN": -4.18, "PBEsol": -3.71, "PBEsol on the mesh": -5.04}, "axial_b_MHz": {"HSE06": -0.8, "DD-PBE0": -0.66, "r²SCAN": -0.62, "PBEsol": -0.59, "PBEsol on the mesh": -0.89}, "principal_values_in_HSE06_MHz": [-6.63, -4.44, -3.99], "axis_of_b_in_HSE06": "-0.50 -0.61 0.61"}], "agreement_between_methods": {"about": "Each is against HSE06. The overlap is 1 − Σ|s − s′|/Σ(|s| + |s′|) over all atoms, and is 1 where their spins are the same. The counts and the mean are over the shells above that have a principal value of 5 MHz or more in HSE06, and the mean is of the changes' sizes, in the principal value whose axis lies nearest to that of HSE06's largest.", "DD-PBE0": {"overlap_of_the_atoms'_spins": 0.87, "shells_with_the_same_sign_of_a": "8 of 8", "same_strongest_shell": true, "mean_change_in_the_largest_principal_value_percent": 14}, "r²SCAN": {"overlap_of_the_atoms'_spins": 0.87, "shells_with_the_same_sign_of_a": "8 of 8", "same_strongest_shell": false, "mean_change_in_the_largest_principal_value_percent": 27}, "PBEsol": {"overlap_of_the_atoms'_spins": 0.77, "shells_with_the_same_sign_of_a": "8 of 8", "same_strongest_shell": false, "mean_change_in_the_largest_principal_value_percent": 28}}, "host_crystal": {"space_group": "Fd-3m", "primitive_cell_Å": ["0.0000 2.7221 -2.7221", "-2.7221 -2.7221 0.0000", "0.0000 2.7221 2.7221"], "supercell_matrix": [[-3, -6, -3], [-3, 0, 3], [-3, 0, -3]], "nearest_image_Å": 16.3}, "run_times": ["a rough start in PBEsol or PBEsol+U, an HSE06 relaxation, and the couplings in HSE06 and then in the three other methods, and in PBEsol on a mesh, in VASP (217 atoms): 17,324 s on 32 vCPUs (AMD EPYC)."]}